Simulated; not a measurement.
{"formula": "HfRh3", "space_group": "Pm-3m", "property": "sound speeds, the Debye temperature, and rough estimates of the thermal conductivity", "method": {"name": "Christoffel's equation for sound, starting from the crystal as relaxed in OFR2", "program": "VASP 6.6.1", "run_in": "OFR2", "by_quantity": ["Debye temperature, longitudinal speed of sound, transverse speed of sound: OFR2, from the elastic constants"], "in_general": "The elastic constants, from strained cells in the ground state's own method, give the speeds and the Debye temperature. Cahill's model gives the conductivity of a glass, and Slack's formula a rough one for the crystal, with no scattering calculated and the anharmonicity guessed from Poisson's ratio. In our test on 51 measured crystals, with r²SCAN's elastic constants, Slack's was typically off by a factor of 2.6, either way. The ground state's own program gives the stresses. Our own scripts fit the elastic constants to them, and apply the published formulas."}, "values": {"longitudinal_sound_speed_of_a_polycrystal_in_km/s": 5.51, "shear_sound_speed_of_a_polycrystal_in_km/s": 3.05, "Debye_mean_of_the_sound_speeds_in_km/s": 3.37, "highest_sound_speed_in_any_direction_in_km/s": 5.84, "lowest_sound_speed_in_any_direction_in_km/s": 2.51, "acoustic_impedance_of_a_polycrystal_in_MRayl": 75.3, "Debye_temperature_from_the_elastic_constants_in_K": 409, "least_lattice_thermal_conductivity_at_300_K_by_Cahill's_model_in_W/(m_K)": 0.95, "lattice_thermal_conductivity_at_300_K_by_Slack's_formula_in_W/(m_K)": null}, "structure": {"cell": {"a": 3.898}, "sites": [["Hf", "1a", 0, 0, 0], ["Rh", "3c", 0, 0.5, 0.5]], "relaxed_in": "OFR2", "starting_structure": "a measured one from the Crystallography Open Database"}, "notes_on_the_results": {"notes": ["Sound, from the elastic constants by VASP's OFR2: in a polycrystal 5.51 km/s lengthwise and 3.05 in shear, from a bulk modulus of 246 GPa, a shear modulus of 127 GPa and a density of 13.66 g/cm³. Its acoustic impedance is 75.3 MRayl.", "The three waves' speeds in km/s are 5.14, 3.47 and 3.47 along a. Over all directions they range from 2.51 to 5.84.", "Debye temperature: 409 K, from a mean speed of 3.37 km/s, which is over the single crystal's directions and weights the slowest waves most.", "Cahill's model gives 0.95 W/(m K) at 300 K for the conductivity that its lattice would have as a glass, which is roughly the least that it could have.", "In OFR2 it is a metal, whose electrons carry and scatter heat, so Slack's estimate is left out."]}, "run_times": {"this_calculation": ["The learned potential PET-OMat, finite-difference Hessian to precondition DFT's relaxation, 2 runs (4 atoms): 1 s each on 4 vCPUs (AMD EPYC).", "VASP, OFR2 relaxation in a fixed cell for the elastic constants, 2 runs (4 atoms, 19×19×19 k-mesh, 1 step): 3.8 to 4.9 min each on 32 vCPUs.", "Together these used 4.7 vCPU-hours."]}}